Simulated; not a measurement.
{"formula": "Ag3SnSe2S2", "space_group": "C2", "property": "surface energy and work function", "of": {"face": "(0 0 1)", "terminations": ["Ag, with Se at 0.65 Å beneath it as cut", "Se, with Ag at 0.81 Å beneath it as cut"]}, "method": {"name": "r²SCAN+rVV10 on a slab", "program": "dft", "known_error": "In our r²SCAN tests, work functions were 0.2 eV too low on average and up to 0.7 (37 faces of 16 crystals), and five elements' mean surface energies within 21% of measurement; compounds' are untested."}, "notes": ["The surface stress is rough: in our test on one face of a metal, it went from 0.8 to 1.9 N/m with the mesh and the thickness.", "The cut breaks 7.9 Ag–Se (2.61 to 2.62 Å) and 2.6 Ag–S (2.50 Å) bonds per nm², for the two new faces together.", "The slab's two sides differ, so its energy and stress are their means, and any pair of numbers is in the order of the terminations.", "The slab is bare and stoichiometric. A learned potential (PET-OMat) chose its cut and starting positions, from which r²SCAN+rVV10 relaxed it, with its middle held. A reconstruction may have been missed, and no other thickness was tried.", "The values leave out spin–orbit coupling."], "caution": "Some of these results are doubtful; see the notes after them.", "structure": {"cell": {"a": 13.087, "b": 5.824, "c": 5.854, "beta": 116.39}, "sites": [["Ag", "2a", 0, 0, 0], ["Ag", "4c", 0.2497, 0.0133, 0.7213], ["Sn", "2b", 0, 0.5169, 0.5], ["Se", "4c", 0.1281, 0.266, 0.8755], ["S", "4c", 0.1193, 0.7558, 0.3771]], "relaxed_in": "r²SCAN+rVV10", "starting_structure": "a calculated one from the Open Quantum Materials Database", "slab": {"atoms": 24, "thickness_A": 15.7, "surface_cell": {"a": 5.82, "b": 7.16, "gamma": 66.0}}}, "values": {"mean_surface_energy_J_per_m2": 0.44, "work_function_eV": [5.52, 6.09], "mean_tensile_surface_stress_averaged_over_directions_N_per_m": 0.2, "outer_atoms_move_out_from_slab_middle_A": [{"Ag": -1.05}, {"Se": -0.15}]}, "ground_state": {"method": "r²SCAN+rVV10", "program": "dft", "energy_above_hull_meV_per_atom": 63, "magnetic_order": "none"}, "notes_on_the_results": {"notes": ["Relaxing moves Ag atoms by up to 1.2 Å, so the values are of a face that has rearranged, and may no longer end as it was cut.", "Another cut of this face gives 0.45 J/m², as the mean of its two sides.", "Another cut of this face gives 0.45 J/m²."]}, "run_times": {"this_property": ["The learned potential PET-OMat, first guess at the structure, which DFT may not use (8 atoms): 11 s on 4 vCPUs (AMD EPYC).", "The learned potential PET-OMat, screening and relaxations of candidate slabs, 3 runs (at most 112 atoms): from 67 s (1 face) to 7.2 min (15 faces) on 16 vCPUs (AMD EPYC), summing to 10 min.", "r²SCAN+rVV10 relaxation in a fixed cell, 7 runs (cell with vacuum): from 73 s (24 atoms, 49 k-points, 6 steps) to 4.3 min (48 atoms, 24 k-points, 7 steps) on 16 vCPUs (AMD EPYC), summing to 18 min.", "r²SCAN+rVV10 single point, 14 runs: from 22 s (8 atoms, 1,040 k-points) to 3.2 min (48 atoms, 40 k-points, cell with vacuum) on 16 vCPUs, summing to 22 min.", "Together these used 13 vCPU-hours.", "These runs were for 7 cuts of its faces together."]}}